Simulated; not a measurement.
{"material": "amorphous Ta₀.₉Sr₀.₁O₂.₃₅ on GaN", "family": "amorphous insulators on GaN and silicon carbide", "design": {"channel": "GaN", "host": "Ta", "guest": "Sr", "share": 0.1, "nitrogen": 0}, "what": "band alignment of amorphous Ta₀.₉Sr₀.₁O₂.₃₅ on GaN(0001)", "method": "The line-up is the mean of 10 stacks in r²SCAN, and the insulator's edges are the median of 6 vibrating cells in dielectric-dependent PBE0. All were quenched with the learned potential PET-MAD. The channel's edges are HSE06's, with spin–orbit coupling. The code is our DFT code, but for the channel's lattice and spin–orbit shift and the permittivity, which are VASP's. The interfaces are abrupt, with no interlayer. A stack has a gap if r²SCAN gives it over 0.3 eV at its one k-point. The others are averaged in, and the barriers are unsound if they are the majority. The optical permittivity is from r²SCAN in VASP.", "check_against_measurements": {"summary": "Barriers for holes were compared with 18 photoemission values from three groups, mostly of simple oxides on GaN. A change of insulator within one group's values was 0.63 eV off, against 1.03 eV for predicting no change, but among the metal oxides alone it was hardly better than predicting no change. Barriers for electrons failed the same check (1.6 eV off, no better than no change), and oxynitrides, the interface's own dipole and the other properties are unchecked.", "properties": {"barrier for holes": {"bar": "missed, with an error in a change of 0.63 eV, where 0.5 was allowed and predicting no change gives 1.03", "least_change_taken_as_resolved": "0.65 eV"}}, "failed": {"barrier for electrons": "an error in a change of 1.63 eV, against a bar of 0.50 and 1.60 for predicting no change"}}, "known_limit": "Against 12 measured cases on GaN and SiC, ten of this method's conduction edges were within about 0.8 eV, as often high as low. MgO's was about 3 eV too low, and that of an oxide of Al and Ti 1.5 eV too high. So a change in the barrier for electrons between insulators was no better than predicting none.", "caveats": ["By our own rule, a cell is partly crystallised if its cations' strongest Bragg peak is over half a perfect crystal's. Glassy ones have 0.15 to 0.4 of it, and some lie between.", "The hybrid's gaps of these glasses can miss those of real films by about 2 eV either way. Silica's is 9.9 eV against a measured 8.9 (Afanas'ev and Stesmans, 2000), and MgO's barriers on GaN are 2.3 eV for holes and 0.1 for electrons, against a measured 1.2 and 2.8 (Supardan and colleagues, 2019)."], "against_photoemission": "This very pair wasn't compared. In the check's Ta₂O₅ on GaN, the insulator's conduction edge over the channel's valence edge is 0.78 eV above one group's measured value, and the barrier for holes is 0.44 eV above one group's measured value. This design may miss by another amount.", "percent_of_stacks_with_a_gap": 100.0, "channel_gap_ev": 3.154, "values": {"electron_barrier_ev": 1.43, "hole_barrier_ev": 1.148, "insulator_gap_ev": 5.733, "density_g_cm3": 6.821, "optical_permittivity": 3.843}, "standard_errors_of_sampling": {"electron_barrier_ev": 0.087, "hole_barrier_ev": 0.106, "insulator_gap_ev": 0.065, "density_g_cm3": 0.114, "optical_permittivity": 0.103}, "partly_crystallised_but_counted_with_the_rest": {"stacks": "0 of 10", "cells_of_the_glass": "0 of 6"}, "definitions": "The barrier for holes is the channel's valence edge less the insulator's, and that for electrons is the insulator's conduction edge less the channel's. By our own rule, the glass's valence edge passes over one filled level for every 20 anions, which in oxides usually puts it 0.2 to 0.7 eV under the highest, and with nitrogen can put it further. Its conduction edge passes over up to as many empty levels that are spread over fewer than ten atoms.", "run_times": ["r²SCAN and HSE06 on the channel's crystal in our DFT code (4 atoms): 11 s on 16 vCPUs (Intel Xeon).", "melt, quench and vibrations of the glass with PET-MAD, 6 runs (97 atoms): 2,061 to 2,220 s each on 4 vCPUs (AMD EPYC).", "r²SCAN relaxation of the glass in our DFT code, 6 runs (97 atoms): 237 to 556 s each on 16 vCPUs (AMD EPYC, Intel Xeon).", "levels of the glass in our DFT code, once with HSE06 and twice with dielectric-dependent PBE0, 6 runs (97 atoms): 220 to 418 s each on 16 vCPUs (AMD EPYC, Intel Xeon).", "melt and quench of the insulator on the channel with PET-MAD, 10 runs (281 atoms): 692 to 2,181 s each on 16 vCPUs (AMD EPYC, Intel Xeon).", "r²SCAN relaxation of the stack in our DFT code, 10 runs (371 atoms): 434 to 708 s each on 16 vCPUs (AMD EPYC, Intel Xeon)."]}